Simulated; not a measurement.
{"material": "amorphous SiO₂/largely crystalline HfO₂ with an oxide layer of 75% Sr and 25% Zr", "family": "dipole layers between amorphous silica and largely crystalline hafnia", "design": {"dopant": "Sr", "codopant": "Zr", "share": 25}, "added_cations_1e14_per_cm2": {"Sr": 5.44, "Zr": 1.81}, "method": "Learned potentials made this structure. NEP89 quenched the two films, and PET-MAD relaxed them, and then, with every mass set to 25 u, melted the middle of the stack at 5000 K, held it at 3200 K for 4.5 ps, cooled it to 1400 K in 9 ps and then to 100 K, and relaxed it. r²SCAN at 500 eV (PAW, Γ point, dipole correction) then relaxed it for up to 12 steps, towards 0.12 eV/Å. Atoms tagged 0 stayed where the potentials put them, and those tagged 2 moved as one body. The undoped stacks' and crystalline oxides' values were calculated beforehand in the DFT code, with the same PAW files. A threshold shift is the vacuum step of a blank, which is the same stack with a layer of HfO₂, less this stack's.", "check_against_measurements": "This method missed its check: for six elements, differences between mean shifts were 0.32 V off, where 0.25 was allowed and predicting no change gives 0.44. That supports a large change's direction, and not its size. The other quantities are unchecked. Measured with Sr alone, in other stacks: the most negative of five caps of unknown dose (Kirsch et al., Applied Physics Letters, 2008), whose shifts were 0.25 to 0.6 V in size (Sivasubramani et al., VLSI Symposium 2007). No measured shift was compared for Zr.", "limits": "There is no silicon channel, gate metal or fixed charge, and the layer was put at the interface by hand. The potentials have no explicit long-range electrostatics. PET-MAD's energies favour large dipoles more than r²SCAN's do, so it probably exaggerates differences between layers. The slab's free faces can set its gap. The melt's height is fixed by an assumed volume for each oxide, which the added thickness mostly repeats.", "note": "This is one small glass. Its step scatters from glass to glass by 0.6 to 1.2 V, depending on the layer, so only the mean of many is a prediction. A state's shares are as the DFT code divides it among the atoms, and another division would give other shares.", "zero_of_the_shifts": "The blank only adds HfO₂ to HfO₂, which should shift nothing, yet its vacuum step lies 0.26 ± 0.05 V from that of the stack with no layer, for an unknown cause. So the zero of these shifts is unsure by about that much, and those from the blank were mostly more negative than the measured ones.", "threshold_shift_of_all_cells_V": {"mean": -1.057, "standard_error": 0.075, "cells": 128, "mean_from_the_stack_with_no_layer": -0.793}, "r2SCAN": {"vacuum_step_hafnia_less_silica_eV": -0.149, "slab_gap_eV": 3.893, "highest_filled_state_shares": {"O": 0.95, "Si": 0.0, "Hf": 0.02, "Sr": 0.03, "Zr": 0.0}, "lowest_empty_state_shares": {"O": 0.69, "Si": 0.23, "Hf": 0.01, "Sr": 0.06, "Zr": 0.01}, "threshold_shift_V": -1.37, "largest_force_left_eV_per_angstrom": 0.071, "dopants": {"Sr": {"effective_coordination_number": 4.84, "oxygen_bond_angstrom": 2.501, "share_of_its_oxygens_on_Si": 0.35, "share_of_its_oxygens_on_Hf": 0.57}, "Zr": {"effective_coordination_number": 4.05, "oxygen_bond_angstrom": 1.999, "share_of_its_oxygens_on_Si": 0.5, "share_of_its_oxygens_on_Hf": 0.3}}, "Si_O_Si_bridges": 45, "oxygens_on_one_Si": 6, "O_O_bonds": 0}, "structure_from_the_learned_potentials": {"cell_angstrom": [10.5, 10.5, 29.0], "elements": "O Si O Si O O O Si O O Si Si O O Si Si O Si O Si O O O O O O Si O O Si Si O Si O O O O O O O O O Si O Si Si Si Si O O O O O O O O Si Si O O O O Si Si O O Si O O O O Si O O Hf O Hf O O O O O O O Hf Hf O Hf O O O O O O O O O O O Hf O Hf O O O Hf Hf O Hf O Hf O O O O Hf O O O O O Hf Hf Hf O Hf O Hf O O O O O Hf Hf O Hf Hf Hf O Hf O Hf O O Sr Zr Zr O Sr Sr Sr Sr O O O O O Sr O O O", "tags": "100110101110011100010110001110011100100000011001011110001000101100111110121121111111111222122111222222212111222122212121222111112221211222211122111111111111111111", "positions_angstrom": [[5.42, 0.792, 11.924], [8.084, 5.656, 6.535], [2.458, 1.23, 7.731], [0.803, 1.724, 11.845], [4.178, 6.093, 9.826], [4.621, 7.228, 5.44], [2.622, 3.1, 9.784], [8.967, 0.831, 7.119], [4.125, 7.161, 12.138], [5.955, 8.292, 10.56], [3.164, 3.4, 11.338], [7.81, 8.662, 6.736], [7.625, 8.585, 8.37], [8.549, 6.553, 10.718], [3.219, 6.335, 11.08], [6.674, 9.282, 9.499], [8.011, 5.58, 8.163], [2.859, 3.557, 5.702], [8.404, 7.239, 6.208], [8.216, 6.177, 12.287], [5.014, 1.647, 7.178], [8.029, 4.52, 12.354], [10.212, 2.936, 11.94], [6.356, 9.006, 6.104], [0.539, 3.223, 7.9], [4.599, 8.04, 7.903], [6.625, 1.25, 10.952], [9.119, 4.169, 9.979], [9.322, 6.486, 13.359], [5.016, 5.669, 5.854], [3.93, 6.607, 8.33], [7.415, 10.418, 10.426], [1.24, 7.391, 9.155], [2.585, 4.97, 11.685], [9.648, 1.973, 6.171], [4.716, 5.544, 7.432], [0.899, 0.972, 10.394], [10.43, 6.488, 8.887], [6.643, 5.344, 5.77], [5.637, 10.237, 8.693], [2.336, 6.854, 8.087], [2.965, 3.714, 7.313], [6.07, 1.26, 8.325], [7.763, 2.189, 11.611], [5.624, 7.814, 12.072], [10.417, 3.417, 6.381], [4.815, 8.59, 6.374], [9.98, 9.7, 12.702], [9.85, 0.458, 8.414], [9.909, 9.561, 11.036], [6.035, 0.789, 14.461], [2.206, 2.398, 12.234], [1.891, 7.189, 10.66], [3.967, 4.629, 5.107], [7.546, 1.38, 7.677], [0.984, 8.976, 8.979], [5.095, 0.099, 13.358], [3.644, 0.997, 6.589], [3.87, 9.921, 6.159], [9.304, 4.615, 6.15], [4.636, 3.413, 11.889], [1.226, 3.705, 5.398], [9.049, 5.721, 9.406], [8.783, 3.446, 11.39], [8.76, 9.914, 6.331], [3.258, 1.998, 5.342], [0.114, 10.212, 9.672], [5.607, 9.023, 13.185], [6.025, 2.091, 9.699], [6.697, 6.719, 12.55], [0.608, 8.686, 13.336], [2.073, 2.758, 8.266], [1.029, 5.729, 15.798], [3.226, 9.132, 22.071], [8.429, 3.714, 18.077], [8.516, 7.715, 20.196], [1.474, 8.018, 22.357], [10.201, 7.657, 18.067], [1.462, 7.878, 20.143], [3.498, 5.579, 17.622], [8.524, 9.753, 16.582], [6.85, 5.193, 17.86], [4.99, 2.637, 20.328], [4.967, 3.838, 15.921], [3.199, 1.743, 19.743], [3.296, 6.55, 19.572], [4.657, 0.444, 19.088], [10.224, 0.105, 23.459], [8.473, 4.203, 23.886], [4.972, 4.202, 23.893], [1.619, 5.419, 19.412], [8.476, 1.397, 23.834], [1.476, 9.457, 23.883], [5.023, 7.883, 20.197], [8.49, 5.154, 19.833], [1.406, 2.619, 20.276], [10.223, 9.133, 22.07], [8.473, 9.455, 23.885], [4.973, 6.645, 23.836], [3.225, 5.352, 23.462], [10.221, 1.355, 21.875], [3.226, 0.102, 23.462], [1.471, 6.646, 23.828], [8.447, 2.294, 20.183], [1.47, 1.398, 23.832], [10.372, 1.396, 19.726], [10.252, 6.26, 19.645], [9.815, 2.166, 18.036], [6.724, 0.103, 23.462], [3.226, 3.883, 22.071], [8.472, 2.767, 22.36], [7.065, 10.137, 19.168], [6.72, 3.884, 22.072], [3.226, 1.356, 21.88], [4.974, 9.454, 23.889], [1.584, 4.582, 17.239], [6.718, 6.606, 21.88], [3.294, 8.236, 18.247], [6.721, 9.134, 22.07], [10.033, 10.002, 19.187], [10.224, 6.605, 21.875], [8.472, 8.018, 22.359], [6.722, 5.352, 23.464], [1.345, 9.062, 18.41], [4.982, 5.35, 19.696], [8.514, 8.915, 18.446], [7.104, 7.484, 15.252], [5.226, 9.134, 18.497], [1.477, 4.204, 23.885], [3.225, 6.606, 21.878], [4.977, 1.396, 23.838], [1.539, 9.822, 16.402], [8.475, 6.644, 23.829], [5.074, 4.121, 17.888], [6.805, 6.322, 19.7], [10.225, 3.881, 22.07], [4.974, 8.016, 22.361], [1.476, 2.767, 22.358], [10.225, 5.352, 23.459], [10.139, 4.928, 17.979], [6.56, 1.462, 19.762], [1.837, 0.361, 19.129], [4.973, 2.766, 22.362], [6.722, 1.358, 21.878], [8.617, 9.738, 13.532], [9.062, 6.101, 15.911], [2.107, 9.312, 14.571], [7.178, 9.365, 15.194], [3.549, 0.124, 13.854], [6.158, 3.341, 13.865], [3.611, 1.679, 16.107], [4.806, 6.919, 15.963], [1.203, 6.192, 13.551], [3.402, 2.917, 18.172], [5.422, 9.37, 16.5], [8.511, 3.651, 16.095], [2.934, 7.661, 14.655], [6.781, 7.736, 18.21], [10.028, 1.71, 15.769], [1.551, 2.924, 16.156], [6.585, 2.61, 18.15], [0.326, 0.655, 12.994]]}, "structure_after_r2SCAN": {"cell_angstrom": [10.5, 10.5, 29.0], "elements": "O Si O Si O O O Si O O Si Si O O Si Si O Si O Si O O O O O O Si O O Si Si O Si O O O O O O O O O Si O Si Si Si Si O O O O O O O O Si Si O O O O Si Si O O Si O O O O Si O O Hf O Hf O O O O O O O Hf Hf O Hf O O O O O O O O O O O Hf O Hf O O O Hf Hf O Hf O Hf O O O O Hf O O O O O Hf Hf Hf O Hf O Hf O O O O O Hf Hf O Hf Hf Hf O Hf O Hf O O Sr Zr Zr O Sr Sr Sr Sr O O O O O Sr O O O", "tags": "100110101110011100010110001110011100100000011001011110001000101100111110121121111111111222122111222222212111222122212121222111112221211222211122111111111111111111", "positions_angstrom": [[5.315, 0.74, 11.671], [8.084, 5.656, 6.535], [2.458, 1.23, 7.731], [0.795, 1.719, 11.807], [4.173, 6.06, 9.808], [4.621, 7.228, 5.44], [2.62, 3.086, 9.779], [8.967, 0.831, 7.119], [4.109, 7.161, 12.088], [5.95, 8.278, 10.496], [3.178, 3.376, 11.339], [7.81, 8.662, 6.736], [7.625, 8.585, 8.37], [8.504, 6.58, 10.651], [3.213, 6.308, 11.061], [6.688, 9.3, 9.496], [8.011, 5.58, 8.163], [2.859, 3.557, 5.702], [8.404, 7.239, 6.208], [8.176, 6.196, 12.21], [5.014, 1.647, 7.178], [8.032, 4.543, 12.293], [10.2, 2.924, 11.888], [6.356, 9.006, 6.104], [0.539, 3.223, 7.9], [4.599, 8.04, 7.903], [6.614, 1.286, 10.902], [9.133, 4.177, 9.949], [9.296, 6.551, 13.241], [5.016, 5.669, 5.854], [3.93, 6.607, 8.33], [7.432, 10.455, 10.385], [1.237, 7.392, 9.152], [2.598, 4.941, 11.666], [9.648, 1.973, 6.171], [4.716, 5.544, 7.432], [0.926, 0.968, 10.36], [10.43, 6.488, 8.887], [6.643, 5.344, 5.77], [5.637, 10.237, 8.693], [2.336, 6.854, 8.087], [2.965, 3.714, 7.313], [6.07, 1.26, 8.325], [7.754, 2.199, 11.593], [5.597, 7.815, 12.001], [10.417, 3.417, 6.381], [4.815, 8.59, 6.374], [9.942, 9.685, 12.604], [9.85, 0.458, 8.414], [9.872, 9.567, 10.95], [5.96, 0.887, 14.19], [2.183, 2.4, 12.239], [1.88, 7.156, 10.647], [3.967, 4.629, 5.107], [7.546, 1.38, 7.677], [0.984, 8.976, 8.979], [4.998, 0.153, 13.14], [3.644, 0.997, 6.589], [3.87, 9.921, 6.159], [9.304, 4.615, 6.15], [4.633, 3.347, 11.914], [1.226, 3.705, 5.398], [9.05, 5.727, 9.392], [8.772, 3.451, 11.354], [8.76, 9.914, 6.331], [3.258, 1.998, 5.342], [0.123, 10.217, 9.646], [5.556, 9.074, 13.04], [6.065, 2.157, 9.646], [6.649, 6.701, 12.47], [0.57, 8.653, 13.169], [2.073, 2.758, 8.266], [0.877, 6.038, 15.717], [2.949, 9.274, 21.623], [8.158, 3.778, 17.746], [8.236, 7.822, 19.787], [1.196, 8.16, 21.908], [9.904, 7.747, 17.676], [1.18, 7.978, 19.731], [3.255, 5.64, 17.356], [8.331, 9.979, 16.281], [6.544, 5.238, 17.541], [4.697, 2.824, 19.794], [4.734, 4.07, 15.654], [2.902, 1.819, 19.279], [3.019, 6.686, 19.192], [4.395, 0.51, 18.777], [9.947, 0.247, 23.011], [8.196, 4.345, 23.437], [4.695, 4.344, 23.445], [1.338, 5.523, 19.078], [8.198, 1.539, 23.386], [1.199, 9.599, 23.435], [4.757, 7.993, 19.77], [8.212, 5.254, 19.46], [1.141, 2.738, 19.823], [9.946, 9.275, 21.622], [8.196, 9.597, 23.437], [4.696, 6.788, 23.388], [2.948, 5.494, 23.013], [9.944, 1.498, 21.427], [2.949, 0.244, 23.014], [1.194, 6.789, 23.38], [8.165, 2.422, 19.706], [1.193, 1.54, 23.384], [10.118, 1.484, 19.305], [9.97, 6.366, 19.27], [9.613, 2.282, 17.618], [6.447, 0.245, 23.014], [2.949, 4.025, 21.622], [8.195, 2.909, 21.911], [6.779, 10.218, 18.765], [6.443, 4.026, 21.624], [2.948, 1.498, 21.431], [4.697, 9.596, 23.441], [1.334, 4.685, 16.975], [6.441, 6.748, 21.432], [3.01, 8.36, 17.866], [6.444, 9.276, 21.621], [9.75, 10.09, 18.817], [9.946, 6.747, 21.427], [8.195, 8.16, 21.911], [6.445, 5.494, 23.015], [1.052, 9.152, 18.007], [4.712, 5.462, 19.383], [8.24, 9.02, 18.071], [7.03, 7.572, 15.004], [4.944, 9.23, 18.078], [1.2, 4.347, 23.437], [2.948, 6.748, 21.43], [4.7, 1.539, 23.39], [1.257, 9.916, 16.064], [8.198, 6.786, 23.381], [4.775, 4.144, 17.715], [6.531, 6.432, 19.309], [9.948, 4.023, 21.622], [4.697, 8.158, 21.912], [1.198, 2.909, 21.91], [9.948, 5.495, 23.01], [9.862, 4.989, 17.641], [6.266, 1.533, 19.33], [1.534, 0.447, 18.739], [4.696, 2.908, 21.914], [6.445, 1.5, 21.43], [8.552, 9.782, 13.362], [8.929, 6.256, 15.689], [2.077, 9.3, 14.377], [7.006, 9.456, 14.932], [3.451, 0.152, 13.584], [6.375, 3.408, 14.054], [3.235, 2.194, 15.305], [4.805, 6.788, 15.696], [1.155, 6.143, 13.477], [3.038, 2.95, 17.647], [5.209, 9.423, 16.099], [8.201, 3.724, 15.715], [2.884, 7.643, 14.494], [6.51, 7.814, 17.8], [9.798, 1.704, 15.396], [1.186, 3.233, 15.586], [6.333, 2.642, 17.702], [0.301, 0.635, 12.924]]}, "run_times": ["melt and quench of 2 cells with the learned potential PET-MAD, 64 runs (162 atoms): 3,407 to 6,170 s each on 4 vCPUs (AMD EPYC).", "r²SCAN relaxation, 128 runs (162 atoms): 111 to 1,262 s each on 16 vCPUs (AMD EPYC, Intel Xeon).", "HSE06 single point, 4 runs (162 atoms): 439 to 702 s each on 16 vCPUs (AMD EPYC)."]}